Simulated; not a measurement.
{"formula": "TiNb2Ir", "space_group": "Ama2", "property": "electric field gradients and quadrupole couplings", "method": {"name": "r²SCAN", "program": "dft", "known_error": "These runs use's own PAW data, which differ from the ground state's."}, "notes": ["The gradients are for atoms at rest. Vzz is the tensor's principal value of largest size. A coupling is the size of eQVzz/h, for the isotope's tabulated quadrupole moment Q (Stone, IAEA, INDC(NDS)-0833, 2021). A site's number counts its element's sites in the structure's order.", "Spin–orbit coupling is left out, which can move the gradients at and beside Ir. In our tests it moved some heavy elements' by next to nothing, and Bi's in Bi₂Se₃ by over half."], "caution": "Some of these results are doubtful; see the notes after them.", "structure": {"cell": {"a": 5.109, "b": 7.193, "c": 7.193}, "sites": [["Ti", "4b", 0.25, 0.1233, 0], ["Nb", "4a", 0, 0, 0.3693], ["Nb", "4b", 0.25, 0.3738, 0.2507], ["Ir", "4b", 0.25, 0.2487, 0.6237]], "relaxed_in": "r²SCAN", "starting_structure": "a calculated one from the Open Quantum Materials Database"}, "values": {"sites": {"Ti": {"Vzz_1e21_V_per_m2": 2.29, "asymmetry": 0.05, "isotope": "49Ti", "quadrupole_coupling_size_MHz": 13.7, "highest_NQR_line_MHz": 2.93}, "Nb1": {"Vzz_1e21_V_per_m2": 12.0, "asymmetry": 0.01, "isotope": "93Nb", "quadrupole_coupling_size_MHz": 92.9, "highest_NQR_line_MHz": 15.5}, "Nb2": {"Vzz_1e21_V_per_m2": 13.5, "asymmetry": 0.01, "isotope": "93Nb", "quadrupole_coupling_size_MHz": 104, "highest_NQR_line_MHz": 17.4}, "Ir": {"Vzz_1e21_V_per_m2": 3.39, "asymmetry": 0.04, "Vzz_axis": "at 21° to its shortest bond (to Nb)", "isotope": "191Ir", "quadrupole_coupling_size_MHz": 66.8, "highest_NQR_line_MHz": 33.4}}}, "ground_state": {"method": "r²SCAN", "program": "dft", "energy_above_hull_meV_per_atom": 0, "magnetic_order": "none"}, "notes_on_the_results": {"notes": ["Among the atoms of Ir, Vzz lies along 2 different directions.", "By Löwdin's projections in the DFT code, Ir's d orbitals hold 7.84 electrons, and dxy + dx²−y² − (dxz + dyz)/2 − dz² is +0.01, with z along the axis of Vzz. These counts move charge from anions to cations, so they compare only between sites with like neighbours, and to about 0.03 electron. A positive imbalance makes Vzz more positive, but uneven p orbitals, which aren't counted, often outweigh it.", "The gradient at Ir is less sure than the known error says.", "At Ti, Nb1 and Nb2, a coarser mesh of k-points may change the gradient by up to a quarter, or by 0.04 × 10²¹ V/m² where it is small."]}, "run_times": {"this_property": ["r²SCAN single point with electric field gradients (8 atoms, 2,816 k-points): 82 s on 4 vCPUs (Intel Xeon).", "r²SCAN single point with electric field gradients on a coarser k-mesh as a check (8 atoms, 1,400 k-points): 1.9 min on 4 vCPUs (Intel Xeon).", "r²SCAN single point (8 atoms, 640 k-points): 50 s on 4 vCPUs (AMD EPYC).", "Together these used 16 vCPU-minutes."]}}